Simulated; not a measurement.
{"formula": "SrAgGaSn2", "space_group": "I-4m2", "property": "Bader charges", "method": {"name": "r²SCAN, with Bader's analysis of the density", "program": "our DFT code", "known_error": "In our tests on over 100 crystals, our DFT code's and VASP's mean charges of an element differed by 0.01 e in the median, and by about 0.3 e at most, in perchlorates, where our DFT code's match a calculation with all the electrons."}, "notes": ["A Bader charge is not an oxidation state: in a salt it's usually smaller, and in an alloy it also counts how the atoms share the space.", "Our own script averages the atoms' charges, and gives any maximum of the density on a bond between two like atoms of a non-metal or metalloid to those atoms.", "Electrons between the atoms, as in an electride, count as an atom's unless the density has a maximum there.", "The values leave out spin–orbit coupling.", "The remaining notes are on the crystal's structure and ground state.", "r²SCAN puts grey tin, the reference for Sn, about 0.1 eV per atom too far below white tin, the metal (against the real difference in Mehl et al., arXiv:2010.07168). So a metal's formation energy can be about 0.1 eV too high for each Sn atom, as our fit to measured intermetallics also finds, with a wide scatter. That changes its energy above the hull only where elemental Sn is a competing phase."], "values": {"mean_charges_e": {"Sr": 1.44, "Ag": -0.46, "Ga": -0.14, "Sn": -0.42}, "mean_basin_volumes_Å3": {"Sr": 21.6, "Ag": 24.9, "Ga": 23.0, "Sn": 30.7}}, "structure": {"cell": {"a": 4.796, "c": 11.382}, "sites": [["Sr", "2a", 0, 0, 0], ["Ag", "2c", 0, 0.5, 0.25], ["Ga", "2d", 0, 0.5, 0.75], ["Sn", "4e", 0, 0, 0.3762]], "relaxed_in": "r²SCAN", "starting_structure": "a calculated one from the Alexandria database"}, "ground_state": {"method": "r²SCAN", "program": "our DFT code", "energy_above_hull_meV_per_atom": 62, "magnetic_order": "none"}, "run_times": {"this_property": ["Our DFT code, r²SCAN single point with Bader charges (5 atoms, 864 k-points): 25 s on 4 vCPUs (AMD EPYC)."]}}